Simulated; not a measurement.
{"formula": "V3MoS6", "space_group": "P6_322", "property": "band gap", "method": {"name": "HSE06, without phonons or spin–orbit coupling", "program": "dft", "known_error": "In our tests on 44 magnetic insulators of 3d metals, HSE06 missed the measured gap, mostly an edge of absorption, by 0.7 eV on average, and was usually too wide."}, "notes": ["Whether the gap is direct is judged in the zone of the magnetic cell, which is twice as large as the crystal's primitive cell and folds its bands.", "HSE06 can open a false gap in a magnetic chalcogenide, pnictide or intermetallic compound of V, Cr, Fe, Co or Ni that is really a metal, or make a real gap far too wide: in one of our tests three times the measured one.", "An atomic sphere holds only a third to three quarters of a 4d or 5d ion's spin.", "The remaining notes are on the crystal's structure and ground state.", "r²SCAN can give a metal moments that are too large, or that the real one lacks, and can choose the wrong order."], "caution": "The crystal's structure or ground state is in some doubt; see the notes after the results.", "values": {"band_gap_eV": 0.63, "gap_type": "indirect", "least_direct_gap_eV": 0.71, "sizes_of_the_largest_moments_within_atomic_spheres_μB": {"V": 1.37, "Mo": 0.69}}, "structure": {"cell": {"a": 5.575, "c": 12.04}, "sites": [["Mo", "2c", "1/3", "2/3", 0.25], ["V", "2a", 0, 0, 0], ["V", "4f", "1/3", "2/3", 0.5017], ["S", "12i", 0.0014, 0.334, 0.1212]], "relaxed_in": "r²SCAN", "starting_structure": "a guess, made by putting other elements into a known structure and scaling its cell"}, "ground_state": {"method": "r²SCAN", "program": "dft", "energy_above_hull_meV_per_atom": 183, "band_gap_eV": 0.0, "magnetic_order": "antiferromagnetic"}, "notes_on_the_results": {"notes": ["The structure was relaxed as a metal's, since r²SCAN leaves it no gap.", "The remaining notes are on the crystal's structure and ground state.", "The ground state's bands, in r²SCAN, touch or overlap only slightly, and that functional can close a real gap."]}, "run_times": {"this_property": ["HSE06 single point with band energies, 2 runs (40 atoms, 16 k-points, bands at 5 k-points, spin-polarised): 2.4 to 3.0 min each on 32 vCPUs (AMD EPYC).", "PBEsol+U single point, 4 runs (40 atoms, 4 k-points, spin-polarised): 15 to 42 s each on 4 vCPUs (AMD EPYC), summing to 1.8 min.", "PBEsol+U search for the lowest filling of the orbitals (40 atoms, 4 k-points, spin-polarised, light settings): 4.6 min on 4 vCPUs (AMD EPYC).", "PBEsol+U single point, 3 runs (40 atoms, 4 k-points, spin-polarised): 2.0 to 11 min each on 4 vCPUs (AMD EPYC), summing to 22 min.", "HSE06 single point (40 atoms, 16 k-points, spin-polarised): 78 s on 32 vCPUs (AMD EPYC).", "Together these used 5.4 vCPU-hours."]}}